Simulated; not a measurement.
{"formula": "Pd5AuAs2", "space_group": "Immm", "property": "Bader charges", "method": {"name": "r²SCAN, with Bader's analysis of the density", "program": "our DFT code", "known_error": "In our tests on over 100 crystals, our DFT code's and VASP's mean charges of an element differed by 0.01 e in the median, and by about 0.3 e at most, in perchlorates, where our DFT code's match a calculation with all the electrons."}, "notes": ["Sites are numbered by element in the order of the structure's list, and are given only where an element's atoms differ by 0.05 e or more.", "A Bader charge is not an oxidation state: in a salt it's usually smaller, and in an alloy it also counts how the atoms share the space.", "Our own script averages the atoms' charges, and gives any maximum of the density on a bond between two like atoms of a non-metal or metalloid to those atoms.", "Electrons between the atoms, as in an electride, count as an atom's unless the density has a maximum there.", "The values leave out spin–orbit coupling."], "caution": "The crystal's structure or ground state is in some doubt; see the notes after the results.", "structure": {"cell": {"a": 3.668, "b": 5.991, "c": 12.011}, "sites": [["Pd", "2a", 0, 0, 0], ["Pd", "8l", 0, 0.2495, 0.368], ["Au", "2d", 0.5, 0, 0.5], ["As", "4i", 0, 0, 0.205]], "relaxed_in": "r²SCAN", "starting_structure": "a calculated one from the Alexandria database"}, "values": {"mean_charges_e": {"Pd": -0.02, "Au": -0.27, "As": 0.19}, "charges_of_unlike_sites_e": {"Pd1": -0.07, "Pd2": -0.01}, "mean_basin_volumes_Å3": {"Pd": 16.2, "Au": 20.4, "As": 15.3}}, "ground_state": {"method": "r²SCAN", "program": "our DFT code", "energy_above_hull_meV_per_atom": 42, "magnetic_order": "none"}, "notes_on_the_results": {"notes": ["The remaining notes are on the crystal's structure and ground state.", "The crystal's relaxation moved far from the starting structure."]}, "run_times": {"this_property": ["Our DFT code, r²SCAN single point with Bader charges (8 atoms, 648 k-points): 33 s on 4 vCPUs (AMD EPYC)."]}}